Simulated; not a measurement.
{"formula": "BiZnO3", "space_group": "R3", "property": "band gap", "method": {"name": "HSE06, without phonons or spin–orbit coupling, but for the values that name the coupling", "program": "dft", "known_error": "In our tests on 31 oxides and halides of Zn, Cd, Ga, In, Ge, Sn or Sb, HSE06's gap was nearly always narrower than the measured one, by 0.55 eV on average."}, "notes": ["HSE06's band edges were sought on its k-mesh, at points where the ground state's bands lie at or near their edges, and where its own levels pointed to a narrower gap. So a place that symmetry doesn't fix is usually taken from those bands, and is only rough.", "The change that spin–orbit coupling makes to the gap is from HSE06 made self-consistent with it.", "Coordinates of k are in the reciprocal axes of the conventional cell."], "caution": "The crystal's structure or ground state is in some doubt; see the notes after the results.", "values": {"band_gap_eV": 1.47, "gap_type": "indirect", "valence_top_at": "near k = (0.27, −0.17, 1.48)", "conduction_bottom_at": "Γ", "least_direct_gap_eV": 2.25, "least_direct_gap_at": "near k = (0.31, −0.09, 0.17)", "band_gap_with_spin_orbit_eV": 1.47, "least_direct_gap_with_spin_orbit_eV": 2.23}, "structure": {"cell": {"a": 5.568, "c": 14.167}, "sites": [["Bi", "3a", 0, 0, 0], ["Bi", "3a", 0, 0, 0.2759], ["Zn", "3a", 0, 0, 0.4895], ["Zn", "3a", 0, 0, 0.771], ["O", "9b", 0.0138, 0.3126, 0.8756], ["O", "9b", 0.0292, 0.6181, 0.0458]], "relaxed_in": "r²SCAN", "starting_structure": "a calculated one from the Alexandria database"}, "ground_state": {"method": "r²SCAN", "program": "dft", "energy_above_hull_meV_per_atom": 116, "band_gap_eV": 0.82, "band_gap_with_spin_orbit_eV": 0.81, "magnetic_order": "none"}, "notes_on_the_results": {"notes": ["The remaining notes are on the crystal's structure and ground state.", "Another structure of this formula, one from the Materials Project in space group P2_1/c, lies 21 meV per atom below the crystal."]}, "run_times": {"this_property": ["HSE06 single point with band energies, 2 runs (10 atoms): 7 s (3×3×3 k-mesh, bands at 2 k-points) and 27 s (5×5×5 k-mesh, bands at 5 k-points) on 16 vCPUs (AMD EPYC).", "HSE06+SOC single point with band energies (10 atoms, 3×3×3 k-mesh, bands at 2 k-points): 53 s on 16 vCPUs (AMD EPYC).", "Together these used 23 vCPU-minutes."]}}